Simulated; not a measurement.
{"formula": "Sc4RhAu2Zn", "space_group": "R-3m", "property": "optical response and colour of a metal", "method": {"name": "r²SCAN", "program": "dft", "known_error": "In our tests on 21 metals, its reflectance near 633 nm missed the measured one by 4 percentage points in the median, but by 19 to 28 in copper, TiN and AuAl₂, and in an earlier test by 38 in VN."}, "notes": ["The spectrum is that of independent particles, without local fields or spin–orbit coupling. The free electrons' damping isn't calculated, but taken as 0.1 eV. The transitions between bands are smeared by 0.1 eV, and their lifetimes, which would smooth peaks and dips, are left out.", "A reflectance is a flat surface's at normal incidence, and the colour is that of its mirror reflection in daylight. They and ε are means over polarisations. The film is free-standing and has that mean ε, and the sunlight is AM1.5G. The sphere is far smaller than the wavelength, and a value for a range is a mean over photon energy. The dip is the lowest clear local minimum from 390 to 750 nm, and its place is only rough.", "r²SCAN puts the filled d bands of Au too high, so any transitions from them begin too low, in a true metal by some tenths of an eV.", "The lowest plasmon is taken as the first energy at which ε₁ rises through zero with an ε₂ under 2, or under 5 if that zero is sharp. The strongest peak of energy loss can lie far higher. Over 8 eV ε₁ often grazes zero, so the plasmon can be many eV wide, and another zero could have counted. Its energy hasn't been tested against measurement."], "values": {"unscreened_plasma_energy_of_free_electrons_eV": 4.57, "least_unscreened_plasma_energy_over_polarisations_eV": 4.01, "polarisation_of_plasmon_and_onset": "across c", "lowest_plasmon_eV": 12.3, "interband_onset_eV": null, "reflectance_percent": {"450 nm": 35, "550 nm": 39, "633 nm": 49, "650 nm": 51}, "permittivity_at_633_nm": {"ε1": -2.9, "ε2": 9.2}, "dip_in_reflectance": {"wavelength_nm": 500, "reflectance_percent": 33}, "interband_ε2": {"0.5 eV": 69, "0.75 eV": 35, "1 eV": 20, "1.25 eV": 12, "1.5 eV": 9.7, "2 eV": 8.7, "3 eV": 9.2, "5 eV": 8.4}, "plasmonic_quality_−ε1/ε2_at_633_nm": 0.31, "colour_CIELAB": {"L*": 70, "a*": 7, "b*": 7, "C*": 10}, "sunlight_absorbed_by_an_opaque_piece_percent": 41, "daylight_through_a_10_nm_film_percent": 46, "width_of_hyperbolic_range_eV": 0.0, "absorption_of_a_small_sphere_in_water_um2_per_um3": {"400 to 700 nm": 23, "700 to 1350 nm": 8.2}, "mean_interband_ε2_from_800_to_2500_nm": 25}, "structure": {"cell": {"a": 4.718, "c": 23.019}, "sites": [["Sc", "6c", 0, 0, 0.1203], ["Sc", "6c", 0, 0, 0.3712], ["Rh", "3a", 0, 0, 0], ["Au", "6c", 0, 0, 0.2442], ["Zn", "3b", 0, 0, 0.5]], "relaxed_in": "r²SCAN", "starting_structure": "a calculated one from the Alexandria database"}, "ground_state": {"method": "r²SCAN", "program": "dft", "energy_above_hull_meV_per_atom": 30, "magnetic_order": "none"}, "notes_on_the_results": {"notes": ["The free electrons' plasma energy is 4.57 eV (4.8 across c and 4.0 along c). The plasmon is given for light polarised across c, where the crystal conducts best. That polarisation's ε₁ first rises through zero at 2.27 eV, but with an ε₂ of 6.9 that is too damped to count as a plasmon. The lowest zero that is sharp, or has little loss, is the plasmon at 12.30 eV.", "Up to 8 eV, the mean ε₂ of the transitions between bands has a local peak of 13 at 4.2 eV. For light polarised across c, the ε₂ of the transitions between bands is already over 1 at 0.3 eV, the lowest energy that is looked at, so no onset is given. A clear window, in which it stays under 1 just above the plasmon, is looked for only where the plasmon lies under 5 eV.", "At 633 nm, depending on the polarisation, it reflects 48% across c and 50% along c, a contrast of 2 points.", "Between 0.5 and 5 eV, a small sphere of it in water absorbs with its most prominent peak at 2.28 eV, where its cross-section for each volume is 26 μm² per μm³ and ε is 0.08 + 6.9i for the polarisation that absorbs most. By 5 eV that cross-section has risen further, to 54. The sphere's plasmon needs ε₁ near −3.5 and a small ε₂.", "From 4.87 eV to 5.12 eV, ε₁ is negative for one polarisation and positive for another, and that is the widest of several such stretches. But to count as hyperbolic it has to be larger in size than ε₂ in both, and no such range is 0.05 eV wide. Within that stretch it comes nearest at 5.06 eV, where ε is 0.35 + 8.7i across c and −0.38 + 8.0i along c."]}, "run_times": {"this_property": ["r²SCAN single point with independent-particle optics (8 atoms, 500 k-points, 126 bands, k·p interpolation between the k-points): 95 s on 4 vCPUs (AMD EPYC)."]}}